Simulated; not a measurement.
{"formula": "CsPbBr3", "space_group": "Pnma", "property": "orbital make-up of the electronic states", "method": {"name": "r²SCAN+rVV10, with Löwdin's projections of the states", "program": "our DFT code", "known_error": "In our tests on 61 crystals, our DFT code and VASP agreed within 0.05 eV on a centre and 1 point on a share nine times in ten, but another choice of orbitals often changes a share by 10 to 60% of itself, and typically moves a centre by 0.1 eV, or by 0.3 for an early metal's d and 0.7 for a metal's p."}, "notes": ["Our DFT code projects the states on free atoms' orbitals, made orthogonal by Löwdin's method, and our own script averages over energy, so counts and shares are approximate.", "A shell's centre is the mean energy of the middle 80% of its filled states, over all its element's atoms, and its marks are the means around their 10% and 90% points. Its count includes its share of the bonds, so a formally empty shell has one too.", "Energies are from the valence-band top, and states are counted down to −17 eV. A shell may have gaps between its marks, so its centre is a mean and needn't be a level. Weight in a distant band can pull a mark far out, and the centre too.", "The shares of the highest filled and the lowest empty state are means over any states that are degenerate with them. Those within 0.3 eV can differ, since a flatter band nearby can outweigh that state.", "The rest of the states lies in shells that aren't named, such as most elements' outer s, or in no orbital, as between the atoms. Most metals' empty p shells aren't projected on, so their neighbours' counts and shares take in part of that weight.", "The empty d shell of Cs isn't projected on, so the other atoms' shares take in part of that weight.", "These states are calculated without spin–orbit coupling, which would split Br 4p, Cs 5p and Pb 6p.", "The remaining notes are on the crystal's structure and ground state.", "A real form can lie above another if it is made at high pressure or temperature. DFT can also misrank two forms, as r²SCAN puts rutile above anatase, and hcp Co above bcc.", "Without spin–orbit coupling, the gap in r²SCAN+rVV10 of a halide of Tl or Pb is typically about 10% too narrow.", "With spin–orbit coupling a gap in r²SCAN+rVV10 is usually too narrow, so it needn't be nearer the real one than the gap without."], "caution": "The crystal's structure or ground state is in some doubt; see the notes after the results.", "structure": {"cell": {"a": 8.435, "b": 11.732, "c": 7.909}, "sites": [["Cs", "4c", 0.0725, 0.25, 0.4746], ["Pb", "4a", 0, 0, 0], ["Br", "4c", 0.4957, 0.25, 0.5696], ["Br", "8d", 0.196, 0.5361, 0.6892]], "relaxed_in": "r²SCAN+rVV10", "starting_structure": "a measured one from the Crystallography Open Database"}, "values": {"filled_shells": {"Cs 5p": {"electrons_per_atom": 6.0, "centre_eV": -7.65, "lower_mark_eV": -7.7, "upper_mark_eV": -7.6}, "Pb 6s": {"electrons_per_atom": 2.0, "centre_eV": -7.04, "lower_mark_eV": -8.8, "upper_mark_eV": -1.2}, "Pb 6p": {"electrons_per_atom": 1.4, "centre_eV": null, "lower_mark_eV": null, "upper_mark_eV": -2.2}, "Br 4p": {"electrons_per_atom": 5.5, "centre_eV": -2.17, "lower_mark_eV": -3.6, "upper_mark_eV": -1.4}}, "shares_within_0.3_eV_of_the_valence_band_top_percent": {"Br 4p": 69, "Pb 6s": 27, "Pb 6p": 4, "the rest": 1}, "shares_within_0.3_eV_of_the_conduction_band_bottom_percent": {"Pb 6p": 82, "Br 4p": 5, "the rest": 12}, "shares_of_the_highest_filled_state_percent": {"Br 4p": 71, "Pb 6s": 28}, "shares_of_the_lowest_empty_state_percent": {"Pb 6p": 86, "Br 4p": 3, "the rest": 11}}, "ground_state": {"method": "r²SCAN+rVV10", "program": "our DFT code", "energy_above_hull_meV_per_atom": 14, "magnetic_order": "none"}, "notes_on_the_results": {"notes": ["Part of Pb 6p lies far down, among the s bands, which pull its lower mark down to −14.5 eV, and can pull its centre too, which comes out at −4.58 eV, so neither is given as a value.", "The highest energy at which Cs 5p holds most of the states is −7.56 eV, with no empty range between that and the next filled states.", "The remaining notes are on the crystal's structure and ground state.", "The crystal lies 14 meV per atom above another structure of this formula, one from the Materials Project in space group Pnma too but with its atoms arranged differently."]}, "run_times": {"this_property": ["Our DFT code, r²SCAN+rVV10 single point with density of states (20 atoms, 36 k-points, 245-point k-mesh for the density of states): 48 s on 16 vCPUs (AMD EPYC)."]}}